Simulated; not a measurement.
{"material": "amorphous As₃₂Ge₂₂Se₃₀Te₁₆", "family": "infrared chalcogenide glasses", "design": {"base": "As", "second": "Te", "second_percent": 16, "third": "Se", "third_percent": 30, "fourth": "Ge", "fourth_percent": 22}, "nominal_atomic_percent": {"As": 32.0, "Ge": 22.0, "Se": 30.0, "Te": 16.0}, "method": "One cell of this glass, which learned potentials quenched from the melt and DFT then relaxed. One cell's values scatter about the glass's. The melts were cooled under a load, which was chosen to bring six trial glasses near their measured densities. So fast a quench leaves more disorder than a real glass has, and the composition may really crystallise or unmix. VASP then calculated the cells in r²SCAN+rVV10 at one k-point, without spin. A cell counts as relaxed if no force is over 0.15 eV/Å. A learned potential proposes how the ions follow a strain or a field, and directions in which it slides are pinned. That can leave one cell's modulus a fifth too high. The moduli are Voigt's averages, an upper bound. Neighbours are counted within 0.4 Å of the sum of their covalent radii but not across four-membered rings, and their means are over the atoms. The mean bond length averages each kind of bond's median. The formation energy is from the elements' crystals and molecules, whose runs had their own cutoff and k-meshes, with no correction. The electrons' responses are plain r²SCAN's. The spectrum is of independent electrons on a finer mesh, with the empty bands raised by HSE06's shift. Tauc's line is fitted where α is 100,000 to 400,000 per cm. The index is at 1550 nm, from that spectrum alone. The index leaves out the defects' absorption, below the Tauc gap or under 0.25 eV in r²SCAN. A nearly gapless cell's index can be a fifth from the others'.", "check_against_measurements": {"summary": "Against measurements on chalcogenide films and glasses, this method's mean error, and its root-mean-square error in a change, were: density 3% low and 4% (32 cases, and 1 with no value); Young's modulus 14% low and 20% (32 cases); index 7% high and 11% (18 cases); dielectric constant κ 4% high and 24% (8 cases, and 2 with no value); Tauc gap 22% low and 29% (27 cases). Over amorphous materials of all sorts, they were 1% high and 2% for 50 bond lengths, and 1% high and 13% for 53 coordination numbers. Between like materials the Tauc gap did no better than predicting no change. There were too few cases to judge dielectric constant κ. No formation energy or thermal conductivity was compared.", "properties": {"density": {"bar": "met", "least_change_taken_as_resolved": "10%"}, "Young's modulus": {"bar": "missed, with an error in a change of 20%, against a bar of 13% and 44% for predicting no change", "least_change_taken_as_resolved": "22%"}, "refractive index": {"bar": "missed, with an error in a change of 11%, against a bar of 3.5% and 22% for predicting no change", "least_change_taken_as_resolved": "13%"}, "mean bond length": {"bar": "missed, with an error in a change of 2.7% among films, against a bar of 2% and 22% for predicting no change", "least_change_taken_as_resolved": "4%"}, "mean coordination number": {"bar": "missed, with an error in a change of 13% (15% among films), against a bar of 10% and 69% for predicting no change", "least_change_taken_as_resolved": "17%"}}, "failed": {"Tauc gap, between like materials": "an error in a change of 29%, against a bar of 9% and 24% for predicting no change"}}, "atoms_in_the_cell": {"As": 32, "Ge": 22, "Se": 30, "Te": 16}, "density_g_per_cm3": 4.629, "youngs_modulus_gpa": 19.261, "mean_coordination": 2.76, "mean_bond_length_angstrom": 2.479, "formation_energy_ev_per_atom": -0.025, "static_dielectric_constant": 12.38, "refractive_index": 3.198, "tauc_gap_ev": 0.958, "bulk_modulus_gpa": 14.125, "shear_modulus_gpa": 7.567, "electronic_dielectric_constant": 9.246, "hse06_gap_between_levels_at_gamma_ev": 1.004, "failures": [], "structure_from_the_learned_potential": {"cubic_cell_side_angstrom": 14.307, "positions_angstrom": {"As": [[6.661, 8.999, 1.524], [7.465, 0.516, 5.408], [0.546, 5.739, 5.06], [5.378, 7.127, 4.908], [6.613, 6.871, 10.701], [10.266, 10.529, 0.6], [2.422, 10.228, 8.814], [5.625, 1.16, 2.447], [11.341, 11.0, 12.674], [3.43, 8.222, 3.832], [9.816, 6.887, 1.622], [10.233, 7.59, 9.994], [11.834, 12.341, 1.371], [6.392, 12.703, 6.194], [5.543, 8.773, 6.833], [3.499, 3.321, 14.218], [0.338, 2.882, 2.086], [1.385, 2.017, 0.023], [5.274, 11.968, 4.086], [3.854, 11.328, 10.52], [13.111, 10.076, 8.245], [6.458, 5.831, 14.148], [3.623, 7.525, 7.824], [1.725, 11.674, 11.844], [13.138, 0.902, 1.966], [8.1, 7.76, 14.25], [4.106, 5.573, 6.355], [1.966, 2.364, 3.84], [13.0, 2.137, 5.882], [13.349, 11.988, 13.756], [11.561, 8.583, 1.516], [1.865, 6.414, 3.032]], "Ge": [[11.47, 3.473, 4.489], [6.974, 7.323, 8.197], [11.227, 2.382, 2.274], [10.365, 11.585, 5.833], [10.199, 13.23, 12.549], [3.123, 5.613, 11.221], [11.069, 5.334, 9.586], [7.089, 12.042, 11.995], [0.197, 4.294, 9.227], [3.264, 0.553, 2.723], [2.392, 8.569, 6.005], [10.204, 2.039, 11.391], [14.302, 9.812, 0.031], [3.97, 2.298, 12.005], [0.471, 11.43, 9.565], [12.762, 0.241, 4.308], [1.858, 1.021, 8.54], [7.372, 8.844, 12.049], [8.866, 3.175, 0.429], [4.027, 13.731, 10.164], [9.386, 2.726, 7.356], [13.151, 11.219, 3.164]], "Se": [[4.991, 7.247, 1.15], [5.765, 10.154, 13.157], [9.297, 3.957, 5.343], [12.051, 4.825, 11.689], [8.304, 12.942, 13.951], [2.489, 10.889, 6.528], [0.719, 9.991, 2.323], [11.515, 0.744, 13.184], [14.123, 12.683, 4.794], [2.237, 14.196, 0.67], [8.084, 2.898, 12.584], [7.315, 4.526, 1.656], [12.682, 5.043, 7.863], [8.037, 10.992, 5.656], [6.446, 13.227, 2.427], [7.45, 1.364, 7.653], [8.742, 10.375, 10.997], [4.482, 3.904, 10.363], [1.832, 9.506, 12.821], [1.265, 6.313, 9.907], [3.11, 13.012, 4.185], [9.017, 4.113, 9.27], [2.319, 5.257, 13.456], [1.67, 3.215, 7.691], [9.115, 1.334, 1.93], [0.123, 7.909, 5.985], [5.546, 1.824, 4.764], [11.13, 3.974, 0.535], [4.417, 7.623, 11.237], [3.986, 0.21, 7.909]], "Te": [[11.117, 11.782, 8.337], [12.685, 8.485, 10.249], [9.433, 7.91, 7.535], [12.457, 5.807, 3.909], [13.028, 7.595, 13.927], [1.881, 0.826, 11.185], [13.594, 2.842, 11.175], [6.357, 4.871, 7.472], [14.18, 13.681, 8.305], [5.856, 0.559, 11.61], [10.322, 13.611, 4.221], [9.175, 13.981, 10.284], [11.411, 1.201, 7.741], [8.397, 8.092, 3.436], [3.54, 4.365, 3.102], [11.574, 9.66, 4.586]]}}, "structure_relaxed_by_dft": {"cubic_cell_side_angstrom": 14.447, "positions_angstrom": {"As": [[6.483, 9.105, 1.292], [7.586, 0.58, 5.476], [0.572, 5.765, 5.177], [5.471, 6.914, 4.893], [6.716, 6.956, 10.728], [10.299, 10.775, 0.7], [2.347, 10.258, 8.896], [5.616, 1.235, 2.584], [11.395, 11.128, 12.9], [3.548, 8.142, 3.866], [9.692, 7.135, 1.67], [10.395, 7.629, 10.149], [11.95, 12.538, 1.429], [6.543, 12.94, 6.384], [5.691, 8.682, 6.71], [3.496, 3.321, 14.294], [0.392, 2.928, 2.046], [1.421, 1.941, 0.018], [5.445, 12.158, 4.238], [3.767, 11.32, 10.616], [13.144, 10.249, 8.281], [6.473, 5.858, 14.212], [3.771, 7.549, 7.848], [1.661, 11.723, 11.932], [13.259, 0.971, 1.961], [8.053, 7.854, 14.267], [4.181, 5.507, 6.477], [1.921, 2.392, 3.88], [13.252, 2.204, 5.885], [13.437, 12.133, 13.925], [11.536, 8.737, 1.537], [1.931, 6.387, 3.122]], "Ge": [[11.654, 3.526, 4.523], [7.116, 7.331, 8.213], [11.33, 2.459, 2.312], [10.483, 11.798, 5.93], [10.316, 13.386, 12.706], [3.211, 5.577, 11.251], [11.296, 5.379, 9.732], [7.228, 12.226, 11.988], [0.249, 4.264, 9.317], [3.276, 0.534, 2.837], [2.506, 8.591, 6.043], [10.262, 2.129, 11.712], [14.327, 9.913, 0.002], [3.918, 2.236, 12.115], [0.43, 11.554, 9.586], [12.962, 0.288, 4.32], [1.88, 0.931, 8.662], [7.4, 8.991, 12.005], [8.871, 3.273, 0.533], [3.993, 13.749, 10.365], [9.602, 2.802, 7.432], [13.232, 11.343, 3.187]], "Se": [[4.923, 7.238, 1.002], [5.811, 10.339, 13.088], [9.519, 4.067, 5.439], [12.351, 4.898, 11.82], [8.323, 13.138, 13.999], [2.615, 10.92, 6.63], [0.564, 9.987, 2.325], [11.571, 0.769, 13.456], [14.332, 12.831, 4.733], [2.275, 14.304, 0.775], [8.052, 2.906, 12.851], [7.305, 4.669, 1.688], [12.894, 5.162, 7.983], [8.153, 11.209, 5.775], [6.554, 13.476, 2.58], [7.695, 1.387, 7.739], [8.8, 10.515, 10.956], [4.553, 3.81, 10.472], [1.713, 9.541, 12.928], [1.372, 6.285, 9.898], [3.214, 13.02, 4.189], [9.259, 4.112, 9.415], [2.254, 5.192, 13.422], [1.738, 3.138, 7.819], [9.191, 1.439, 2.015], [0.215, 7.989, 6.021], [5.605, 1.877, 4.923], [11.121, 4.14, 0.64], [4.488, 7.615, 11.333], [4.04, 0.122, 8.098]], "Te": [[11.24, 12.019, 8.439], [12.756, 8.725, 10.373], [9.632, 7.93, 7.677], [12.757, 5.801, 3.829], [12.939, 7.745, 14.016], [1.813, 0.693, 11.314], [13.665, 2.798, 11.198], [6.451, 4.856, 7.622], [14.359, 13.746, 8.21], [5.765, 0.392, 11.946], [10.507, 13.83, 4.314], [9.388, 14.268, 10.435], [11.676, 1.324, 7.77], [8.277, 8.61, 3.267], [3.598, 4.335, 3.177], [11.668, 9.826, 4.719]]}}, "run_times": ["melt and quench on a learned NEP in LAMMPS, and an anneal on PET-MAD-S 1.6, 6 runs (100 atoms): 700 to 2,111 s each on 4 vCPUs (AMD EPYC, Intel Xeon).", "r²SCAN+rVV10 relaxation in VASP, 6 runs (100 atoms): 373 to 1,325 s each on 16 vCPUs (AMD EPYC, Intel Xeon).", "r²SCAN response to a field in VASP, 4 runs (100 atoms): 2,409 to 3,172 s each on 16 vCPUs (AMD EPYC).", "r²SCAN+rVV10 force constants in VASP, 4 runs (100 atoms): 401 to 738 s each on 16 vCPUs (AMD EPYC, Intel Xeon).", "r²SCAN+rVV10 elastic constants in VASP, 5 runs (100 atoms): 657 to 1,302 s each on 16 vCPUs (AMD EPYC, Intel Xeon).", "HSE06 levels in VASP, 4 runs (100 atoms): 167 to 545 s each on 16 vCPUs (AMD EPYC, Intel Xeon).", "r²SCAN optical spectrum in VASP, 4 runs (100 atoms): 524 to 1,512 s each on 16 vCPUs (AMD EPYC).", "r²SCAN+rVV10 elastic constants in VASP, with no result: 1,259 s on 16 vCPUs (AMD EPYC)."]}